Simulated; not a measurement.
{"formula": "BeCdSi2P4", "space_group": "I-4", "property": "point defect", "of": {"defect": "As on Si's site", "site": ["Si", "2d", 0, 0.5, 0.75]}, "method": {"name": "HSE06 supercell at one k-point, with the atoms held where r²SCAN left them after a search in PBEsol, and corrected for its size", "program": "VASP 6.6.1, with our DFT code for the band gap and the permittivities, and pydefect 0.10.1 for the correction"}, "notes": ["Only the nearest neighbours are listed, so longer bonds may be left out.", "The remaining notes are on the crystal's structure and ground state.", "The gap in r²SCAN is typically 20 to 30% too narrow, by our tests."], "structure": {"cell": {"a": 5.376, "c": 10.466}, "sites": [["Be", "2a", 0, 0, 0], ["Cd", "2c", 0, 0.5, 0.25], ["Si", "2b", 0, 0, 0.5], ["Si", "2d", 0, 0.5, 0.75], ["P", "8g", 0.2257, 0.2668, 0.8856]], "relaxed_in": "r²SCAN", "starting_structure": "a calculated one from the Open Quantum Materials Database"}, "values": {"host_band_gap_eV": 2.06, "stable_charges": [1, 0, -1], "transition_levels": [{"charges": "+1/0", "above_valence_band_eV": 1.65, "below_conduction_band_eV": 0.41}, {"charges": "0/-1", "above_valence_band_eV": 1.89, "below_conduction_band_eV": 0.17}]}, "ground_state": {"method": "r²SCAN", "program": "our DFT code", "energy_above_hull_meV_per_atom": 48, "magnetic_order": "none"}, "notes_on_the_results": {"notes": ["Charges from +1 to −3 were calculated, in a supercell of 48 atoms whose images lie 10.0 Å apart. There, at one mean-value k-point, away from Γ, VASP relaxed 21 defect structures with PBEsol, and then, with r²SCAN, the best at each charge that the defect held. A relaxation stops, often at its first step in the second functional, once it is predicted to gain under 4 meV more in the first or 8 meV in the second, and that gain is counted. One that runs out of steps may have up to 50 meV left. The size correction (after Kumagai and Oba) uses a static permittivity of 11.1 to 11.3 by axis. Of two sites it is on the one that is lowest at a charge of +1, by 0.16 eV in PBEsol. Its other charges were started only there, and on another site its levels may differ.", "VASP then ran HSE06 on three of the defect's structures and on the perfect cell, with the atoms held. Those are the states that were stable in r²SCAN or might become so, and the hybrid hasn't tested any other charge. The valence-band top is the perfect cell's highest level, moved by r²SCAN's step from its k-point to the true top, and the gap of 2.1 eV is HSE06's by our DFT code.", "As the Fermi level rises through the gap, the defect's charge goes from +1 to 0, then −1. (+1/0) lies 1.65 eV above the valence-band top and 0.41 eV below the conduction-band bottom. (0/−1) lies 1.89 eV above the valence-band top and 0.17 eV below the conduction-band bottom.", "Counting from the valence-band top, the study from r²SCAN's energies, in the same gap, has (+1/0) at 1.56 eV; (0/−1) at 1.86 eV.", "At a charge of +1, it has 4 P at 2.33 Å, where Si had 4 P at 2.25 Å. At a charge of 0, with one unpaired electron and 71% of the atoms' spin on three P and one As, it has 4 P at 2.36 to 2.41 Å, where Si had 4 P at 2.25 Å. At a charge of −1, it has 4 P at 2.38 to 2.49 Å, where Si had 4 P at 2.25 Å."], "on_the_method": {"known_error": "Twenty donors' levels were 0.13 eV from measured ones on average, but the eight deeper than 0.1 eV were 0.3 off and the worst 1.2."}}, "run_times": {"this_property": ["Our DFT code, r²SCAN single point (8 atoms, 75 k-points): 6 s on 4 vCPUs (Intel Xeon Platinum 8488C).", "Our DFT code, HSE06 single point with band energies (8 atoms, 75 k-points, bands at 3 k-points): 46 s on 16 vCPUs (AMD EPYC).", "Our DFT code, r²SCAN single point with band energies (8 atoms, 128 k-points, bands at 4 k-points): 6 s on 4 vCPUs (AMD EPYC).", "Our DFT code, r²SCAN DFPT Γ-point phonons, permittivity and Born charges with their ground state (8 atoms, 5×5×5 k-mesh, further k-points of its own for the field's response): 25 s on 16 vCPUs (AMD EPYC).", "pydefect, finite-size charge corrections, 29 runs: 2 to 3 s each on 4 vCPUs (AMD EPYC), summing to 69 s.", "Its runs, timed or not, include those on the perfect crystal, and the semilocal search for the defect's structures."]}}